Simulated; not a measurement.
{"material": "Cu(111) on VC(001) (rock salt structure)", "family": "metal films on conducting carbides and nitrides", "design": {"metal": "Cu(111)", "substrate": "VC(001)"}, "interface": "Cu(111) on VC(001) (rock salt structure)", "metal_structure": "fcc", "model": "A clean film on a clean face, at 0 K. It is strained to a common cell with at least six of its atoms to a layer, and never to a smaller one or a multiple of that, even where the two lattices match, so it usually meets the face at many different sites. The work of adhesion is the work to part them, or twice the metal's surface energy if that is less. The contact angle follows from it by the Young–Dupré equation.", "method": "r²SCAN+rVV10 with PAW at 450 eV, in the DFT code. The learned potential PET-MAD searched for the face's reconstruction and the film's placing, and DFT relaxed the lowest that it found, with the ceramic's lower half held and the film's outer layers rigid. There is no dipole correction. Each material's crystal and surface energy, and an insulator's band edges, were calculated once beforehand, and aren't among this design's timed runs.", "check_against_measurements": {"summary": "The work of adhesion was compared with published wetting, mostly read at second hand (Samsonov 1980, Xiao 1996, Nicholas 1998, Frage 2002, and others). Nearly all is of liquid drops, whose works were divided by 0.78, the median ratio of the liquids' measured tensions to the calculated surface energies. Only six pairs on these crystals were scored, too few for a verdict. Changes between Ag, Cu, Co and Ni on TiN were 0.89 J/m² off, against 1.68 for predicting none. The one change of substrate was 2.7 J/m² off, against a single doubtful angle for Co on ZrN, so the least change is supported only for a change of metal. On TiN and TiC, Ag, Cu, Co and Sn came out 0.5 to 1.2 J/m² too high. Pairs that reacted in the laboratory or were disputed were left out, though some are allowed here, such as Co on TiC. The angle was not scored, and the height is unchecked. Those six are all on the rock salt structure. Two that were found later, Cu on Mo₂C and Ag on Ti₂SnC, were missed by 0.1 and 0.2 J/m². The second was calculated to wet fully, so its value is just twice silver's surface energy. The other structures are unchecked, as are films of Sb, Bi and compounds.", "properties": {"work of adhesion": {"bar": "missed, with an error in a change of 1.30 J/m² where at most 0.45 was allowed, on 4 independent changes where 8 were needed", "least_change_taken_as_resolved": "1.5 J/m²"}}}, "work_of_adhesion_J_per_m2": 2.45, "work_to_part_J_per_m2": 2.45, "work_to_part_before_sides_relax_J_per_m2": 2.67, "work_to_part_by_PET_MAD_J_per_m2": 1.93, "given_back_as_sides_relax_J_per_m2": {"film": 0.17, "ceramic": 0.05}, "contact_angle_degrees": 71, "metal_surface_energy_J_per_m2": 1.85, "ceramic_surface_energy_mean_of_both_faces_J_per_m2": 1.71, "first_layer_above_highest_ceramic_atom_angstrom": 1.99, "first_layer_to_nearest_ceramic_atom": {"Cu–C": {"least_angstrom": 2.05, "mean_angstrom": 2.32, "film_atoms": 15, "film_atoms_near_the_least": 10, "near_means_within_angstrom": 0.35}, "Cu–V": {"least_angstrom": 2.54, "mean_angstrom": 2.62, "film_atoms": 15, "film_atoms_near_the_least": 15, "near_means_within_angstrom": 0.35}}, "in_the_top_angstrom_of_a_cell_of_the_bare_face": "1 C and 1 V", "area_angstrom2": 85.6, "film_principal_strains": [0.0395, 0.0002], "angle_as_laid_between_film_shortest_in_plane_bond_and_face_shortest_repeat_degrees": 4.4, "k_mesh": [3, 3, 1], "structure_relaxed_by_PET_MAD": {"cell_angstrom": [[2.926, 8.779, 0.0], [-8.779, 2.926, 0.0], [0.0, 0.0, 25.576]], "elements": ["C", "C", "C", "C", "C", "C", "C", "C", "C", "C", "V", "V", "V", "V", "V", "V", "V", "V", "V", "V", "C", "C", "C", "C", "C", "C", "C", "C", "C", "C", "V", "V", "V", "V", "V", "V", "V", "V", "V", "V", "C", "C", "C", "C", "C", "C", "C", "C", "C", "C", "V", "V", "V", "V", "V", "V", "V", "V", "V", "V", "C", "C", "C", "C", "C", "C", "C", "C", "C", "C", "V", "V", "V", "V", "V", "V", "V", "V", "V", "V", "Cu", "Cu", "Cu", "Cu", "Cu", "Cu", "Cu", "Cu", "Cu", "Cu", "Cu", "Cu", "Cu", "Cu", "Cu", "Cu", "Cu", "Cu", "Cu", "Cu", "Cu", "Cu", "Cu", "Cu", "Cu", "Cu", "Cu", "Cu", "Cu", "Cu", "Cu", "Cu", "Cu", "Cu", "Cu", "Cu", "Cu", "Cu", "Cu", "Cu", "Cu", "Cu", "Cu", "Cu", "Cu", "Cu", "Cu", "Cu", "Cu", "Cu", "Cu", "Cu", "Cu", "Cu", "Cu", "Cu", "Cu", "Cu", "Cu", "Cu"], "positions_angstrom": [[-4.39, 4.389, 5.5], [-4.39, 7.315, 5.5], [-4.39, 10.241, 5.5], [-1.464, 4.389, 5.5], [-1.464, 7.315, 5.5], [-1.464, 10.241, 5.5], [-7.316, 4.389, 5.5], [1.462, 4.389, 5.5], [1.462, 7.315, 5.5], [-1.464, 1.463, 5.5], [-5.853, 2.926, 5.676], [-5.853, 5.852, 5.676], [-5.853, 8.778, 5.676], [-2.927, 2.926, 5.676], [-2.927, 5.852, 5.676], [-2.927, 8.778, 5.676], [2.926, 8.778, 5.676], [-0.0, 2.926, 5.676], [-0.0, 5.852, 5.676], [-0.0, 8.778, 5.676], [-5.852, 2.926, 7.616], [-5.852, 5.852, 7.616], [-5.852, 8.779, 7.616], [-2.926, 2.926, 7.616], [-2.926, 5.852, 7.616], [-2.926, 8.779, 7.616], [-0.0, 0.0, 7.616], [0.0, 2.926, 7.616], [0.0, 5.852, 7.616], [-0.0, 8.779, 7.616], [-4.389, 4.389, 7.616], [-4.389, 7.316, 7.616], [-4.389, 10.242, 7.616], [-1.463, 4.389, 7.616], [-1.463, 7.316, 7.616], [-4.389, 1.463, 7.616], [-7.316, 4.389, 7.616], [1.463, 4.389, 7.616], [1.463, 7.316, 7.616], [-1.463, 1.463, 7.616], [-4.392, 4.387, 9.669], [-4.387, 7.313, 9.669], [-4.387, 10.237, 9.668], [-1.462, 4.382, 9.689], [-1.468, 7.314, 9.676], [-4.393, 1.462, 9.669], [-7.314, 4.387, 9.673], [1.458, 4.391, 9.688], [1.458, 7.313, 9.694], [-1.462, 1.458, 9.695], [-5.857, 2.923, 9.65], [-5.86, 5.855, 9.657], [-5.85, 8.78, 9.658], [-2.931, 2.926, 9.659], [-2.922, 5.852, 9.66], [-2.925, 8.781, 9.645], [0.012, 0.001, 9.659], [0.005, 2.928, 9.667], [-0.014, 5.852, 9.665], [-0.018, 8.777, 9.663], [-5.851, 2.931, 11.911], [-5.841, 5.869, 11.835], [-5.84, 8.783, 11.827], [-2.943, 2.917, 11.832], [-2.942, 5.835, 11.846], [-2.932, 8.776, 11.931], [2.938, 8.768, 11.852], [0.01, 2.916, 11.921], [-0.015, 5.857, 11.921], [-0.017, 8.783, 11.848], [-4.393, 4.387, 11.61], [-4.39, 7.317, 11.61], [-4.392, 10.238, 11.609], [-1.47, 4.399, 11.643], [-1.476, 7.328, 11.623], [-1.46, 10.243, 11.612], [-7.307, 4.373, 11.617], [1.464, 4.374, 11.64], [1.457, 7.304, 11.643], [-1.463, 1.467, 11.644], [1.78, 12.563, 14.121], [1.576, 10.047, 14.208], [4.335, 16.287, 14.208], [4.103, 13.775, 14.12], [-0.288, 14.088, 13.828], [-0.478, 11.506, 13.818], [-0.62, 8.872, 13.824], [2.091, 15.056, 13.904], [-2.648, 15.125, 13.816], [-2.828, 12.63, 13.844], [-2.913, 10.205, 13.845], [-0.097, 16.567, 13.86], [3.777, 11.266, 13.903], [-5.203, 11.587, 13.817], [-2.437, 17.724, 13.803], [2.612, 13.797, 16.058], [2.456, 11.258, 16.084], [2.279, 8.704, 16.088], [5.021, 14.915, 16.064], [0.478, 15.15, 15.94], [0.233, 12.612, 15.986], [0.011, 10.074, 16.004], [2.761, 16.319, 16.015], [-1.662, 16.458, 15.881], [-1.864, 13.933, 15.895], [-2.075, 11.42, 15.924], [0.666, 17.684, 15.946], [-3.986, 15.292, 15.986], [-4.218, 12.78, 15.913], [-4.408, 10.234, 15.878], [3.484, 14.963, 18.02], [3.289, 12.426, 18.02], [3.094, 9.89, 18.02], [2.898, 7.354, 18.02], [1.338, 16.328, 18.02], [1.143, 13.792, 18.02], [0.948, 11.256, 18.02], [0.753, 8.72, 18.02], [-0.808, 17.694, 18.02], [-1.003, 15.158, 18.02], [-1.198, 12.622, 18.02], [-1.393, 10.086, 18.02], [-3.149, 16.523, 18.02], [-3.344, 13.987, 18.02], [-3.539, 11.451, 18.02], [1.793, 12.492, 20.076], [1.598, 9.956, 20.076], [4.329, 16.198, 20.076], [4.134, 13.662, 20.076], [-0.353, 13.857, 20.076], [-0.548, 11.321, 20.076], [-0.743, 8.785, 20.076], [1.988, 15.028, 20.076], [-2.499, 15.223, 20.076], [-2.694, 12.687, 20.076], [-2.889, 10.151, 20.076], [-0.158, 16.393, 20.076], [3.939, 11.126, 20.076], [-5.035, 11.516, 20.076], [-2.304, 17.759, 20.076]]}, "structure_relaxed_by_DFT": {"cell_angstrom": [[2.926, 8.779, 0.0], [-8.779, 2.926, 0.0], [0.0, 0.0, 25.576]], "elements": ["C", "C", "C", "C", "C", "C", "C", "C", "C", "C", "V", "V", "V", "V", "V", "V", "V", "V", "V", "V", "C", "C", "C", "C", "C", "C", "C", "C", "C", "C", "V", "V", "V", "V", "V", "V", "V", "V", "V", "V", "C", "C", "C", "C", "C", "C", "C", "C", "C", "C", "V", "V", "V", "V", "V", "V", "V", "V", "V", "V", "C", "C", "C", "C", "C", "C", "C", "C", "C", "C", "V", "V", "V", "V", "V", "V", "V", "V", "V", "V", "Cu", "Cu", "Cu", "Cu", "Cu", "Cu", "Cu", "Cu", "Cu", "Cu", "Cu", "Cu", "Cu", "Cu", "Cu", "Cu", "Cu", "Cu", "Cu", "Cu", "Cu", "Cu", "Cu", "Cu", "Cu", "Cu", "Cu", "Cu", "Cu", "Cu", "Cu", "Cu", "Cu", "Cu", "Cu", "Cu", "Cu", "Cu", "Cu", "Cu", "Cu", "Cu", "Cu", "Cu", "Cu", "Cu", "Cu", "Cu", "Cu", "Cu", "Cu", "Cu", "Cu", "Cu", "Cu", "Cu", "Cu", "Cu", "Cu", "Cu"], "positions_angstrom": [[-4.39, 4.389, 5.5], [-4.39, 7.315, 5.5], [-4.39, 10.241, 5.5], [-1.464, 4.389, 5.5], [-1.464, 7.315, 5.5], [-1.464, 10.241, 5.5], [-7.316, 4.389, 5.5], [1.462, 4.389, 5.5], [1.462, 7.315, 5.5], [-1.464, 1.463, 5.5], [-5.853, 2.926, 5.676], [-5.853, 5.852, 5.676], [-5.853, 8.778, 5.676], [-2.927, 2.926, 5.676], [-2.927, 5.852, 5.676], [-2.927, 8.778, 5.676], [2.926, 8.778, 5.676], [-0.0, 2.926, 5.676], [-0.0, 5.852, 5.676], [-0.0, 8.778, 5.676], [-5.852, 2.926, 7.616], [-5.852, 5.852, 7.616], [-5.852, 8.779, 7.616], [-2.926, 2.926, 7.616], [-2.926, 5.852, 7.616], [-2.926, 8.779, 7.616], [0.0, 0.0, 7.616], [0.0, 2.926, 7.616], [0.0, 5.852, 7.616], [0.0, 8.779, 7.616], [-4.389, 4.389, 7.616], [-4.389, 7.316, 7.616], [-4.389, 10.242, 7.616], [-1.463, 4.389, 7.616], [-1.463, 7.316, 7.616], [-4.389, 1.463, 7.616], [-7.316, 4.389, 7.616], [1.463, 4.389, 7.616], [1.463, 7.316, 7.616], [-1.463, 1.463, 7.616], [-4.39, 4.39, 9.687], [-4.39, 7.316, 9.687], [-4.39, 10.24, 9.685], [-1.462, 4.391, 9.702], [-1.464, 7.319, 9.689], [-4.39, 1.464, 9.686], [-7.317, 4.386, 9.688], [1.46, 4.387, 9.701], [1.461, 7.313, 9.707], [-1.462, 1.464, 9.707], [-5.856, 2.919, 9.623], [-5.861, 5.845, 9.634], [-5.851, 8.778, 9.636], [-2.928, 2.927, 9.637], [-2.918, 5.86, 9.634], [-2.924, 8.784, 9.622], [0.01, 0.006, 9.638], [0.004, 2.929, 9.636], [-0.008, 5.848, 9.637], [-0.012, 8.772, 9.639], [-5.852, 2.934, 11.887], [-5.844, 5.868, 11.8], [-5.843, 8.782, 11.789], [-2.94, 2.92, 11.791], [-2.939, 5.837, 11.808], [-2.93, 8.773, 11.899], [2.937, 8.77, 11.82], [0.008, 2.92, 11.902], [-0.013, 5.858, 11.899], [-0.014, 8.785, 11.817], [-4.391, 4.386, 11.613], [-4.39, 7.319, 11.613], [-4.388, 10.24, 11.613], [-1.473, 4.416, 11.642], [-1.474, 7.336, 11.624], [-1.465, 10.243, 11.615], [-7.308, 4.368, 11.622], [1.468, 4.361, 11.639], [1.463, 7.3, 11.64], [-1.469, 1.477, 11.642], [1.779, 12.549, 14.075], [1.579, 10.04, 14.171], [4.322, 16.306, 14.172], [4.092, 13.801, 14.074], [-0.293, 14.062, 13.798], [-0.486, 11.493, 13.782], [-0.643, 8.882, 13.795], [2.062, 15.064, 13.878], [-2.637, 15.168, 13.783], [-2.815, 12.669, 13.818], [-2.916, 10.222, 13.829], [-0.1, 16.558, 13.828], [3.801, 11.278, 13.876], [-5.186, 11.593, 13.786], [-2.43, 17.744, 13.767], [2.615, 13.789, 16.0], [2.459, 11.256, 16.028], [2.284, 8.707, 16.037], [5.017, 14.928, 16.007], [0.481, 15.155, 15.9], [0.244, 12.618, 15.936], [0.025, 10.077, 15.953], [2.769, 16.315, 15.965], [-1.662, 16.461, 15.828], [-1.862, 13.934, 15.85], [-2.065, 11.422, 15.883], [0.675, 17.686, 15.901], [-3.987, 15.31, 15.931], [-4.216, 12.786, 15.861], [-4.408, 10.236, 15.83], [3.492, 14.96, 17.958], [3.297, 12.424, 17.958], [3.102, 9.888, 17.958], [2.907, 7.352, 17.958], [1.346, 16.326, 17.958], [1.151, 13.79, 17.958], [0.956, 11.254, 17.958], [0.761, 8.718, 17.958], [-0.799, 17.692, 17.958], [-0.994, 15.155, 17.958], [-1.19, 12.619, 17.958], [-1.385, 10.083, 17.958], [-3.14, 16.521, 17.958], [-3.335, 13.985, 17.958], [-3.53, 11.449, 17.958], [1.802, 12.489, 20.013], [1.607, 9.953, 20.013], [4.338, 16.196, 20.013], [4.143, 13.66, 20.013], [-0.344, 13.855, 20.013], [-0.539, 11.319, 20.013], [-0.734, 8.783, 20.013], [1.997, 15.025, 20.013], [-2.49, 15.22, 20.013], [-2.685, 12.684, 20.013], [-2.88, 10.148, 20.013], [-0.149, 16.391, 20.013], [3.948, 11.124, 20.013], [-5.026, 11.514, 20.013], [-2.295, 17.756, 20.013]]}, "run_times": ["search of a film's placings with PET-MAD (140 atoms): 95 s on 16 vCPUs (AMD EPYC).", "r²SCAN+rVV10 relaxation of a slab, 5 runs (60 to 140 atoms): 58 to 409 s each on 16 vCPUs (AMD EPYC)."]}